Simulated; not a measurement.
{"formula": "CaVO2", "space_group": "R-3m", "property": "shifts of the vibrations at Γ with pressure", "method": {"name": "harmonic modes at Γ, from force constants by displacements in r²SCAN+U, in cells with 2% less and more volume, with the shape and atoms relaxed, in the same magnetic order", "program": "The DFT code, with our own scripts for the modes and their slopes", "known_error": "We haven't tested a magnet's slopes against measurement, but in 14 insulators without moments, half of 62 measured slopes, all under 10 cm⁻¹ per GPa, were met within 0.4."}, "notes": ["A Grüneisen parameter is −d ln ν/d ln V, and a slope is that times the frequency over the bulk modulus, both at zero pressure and 0 K.", "Polar modes are taken at their transverse frequencies.", "The magnetic order lowers the symmetry, and so splits some lines. Their means are given.", "In our tests, two codes' Grüneisen parameters differed by up to 0.15 for lines above 170 cm⁻¹, and mostly by up to 0.4 for those from 90 to 150, and none under 90 was compared.", "The remaining notes are on the crystal's structure and ground state.", "In our tests on oxides, the gap in r²SCAN with a U missed measured ones by 0.5 eV on average, and was about as often too wide as too narrow.", "r²SCAN+U can choose the wrong magnetic order, or give one to a crystal that really has none."], "caution": "The crystal's structure or ground state is in some doubt; see the notes after the results.", "structure": {"cell": {"a": 3.229, "c": 15.419}, "sites": [["Ca", "3a", 0, 0, 0], ["V", "3b", 0, 0, 0.5], ["O", "6c", 0, 0, 0.2422]], "relaxed_in": "r²SCAN+U (U = 1 eV on V)", "starting_structure": "a calculated one from the Open Quantum Materials Database"}, "values": {"highest_mode_slope_cm-1_per_GPa": 3.7, "highest_mode_gruneisen_parameter": 1.13, "least_gruneisen_parameter_of_modes_from_50_cm-1": 1.02, "modes": [{"frequency_cm-1": 215, "symmetry": "Eu", "allowed_in": "infrared", "gruneisen_parameter": 1.91, "slope_cm-1_per_GPa": 2.8, "kinetic_energy_and_motion": "Ca 60%, V 40%"}, {"frequency_cm-1": 329, "symmetry": "A2u", "allowed_in": "infrared", "gruneisen_parameter": 1.02, "slope_cm-1_per_GPa": 2.3, "kinetic_energy_and_motion": "Ca 60%, V 40%"}, {"frequency_cm-1": 390, "symmetry": "A2u", "allowed_in": "infrared", "gruneisen_parameter": 2.04, "slope_cm-1_per_GPa": 5.4, "kinetic_energy_and_motion": "O 74%, V 19%; stretches Ca–O and V–O"}, {"frequency_cm-1": 398, "symmetry": "Eg", "allowed_in": "Raman", "gruneisen_parameter": 1.87, "slope_cm-1_per_GPa": 5.0, "kinetic_energy_and_motion": "O 100%; stretches V–O and Ca–O"}, {"frequency_cm-1": 424, "symmetry": "Eu", "allowed_in": "infrared", "gruneisen_parameter": 2.07, "slope_cm-1_per_GPa": 5.9, "kinetic_energy_and_motion": "O 74%, V 19%; stretches V–O and Ca–O"}, {"frequency_cm-1": 488, "symmetry": "A1g", "allowed_in": "Raman", "gruneisen_parameter": 1.13, "slope_cm-1_per_GPa": 3.7, "kinetic_energy_and_motion": "O 100%"}], "bulk_modulus_GPa": 148, "percent_change_of_axes_for_1_percent_of_volume": {"a": 0.33, "c": 0.35}}, "ground_state": {"method": "r²SCAN+U", "program": "dft", "energy_above_hull_meV_per_atom": 26, "magnetic_order": "antiferromagnetic"}, "notes_on_the_results": {"notes": ["A separate calculation of its harmonic spectrum, by frozen waves, found no imaginary mode at its own wavevectors.", "The remaining notes are on the crystal's structure and ground state.", "The lowest calculated mixture of competing phases rests on the fitted energy of V, with which that metal's compounds are usually off by 0.1 eV for each of its atoms, and seldom by over 0.3. Alloys and other metal-rich compounds of V are left out in r²SCAN+U, and one of them might lower the mixture.", "In rougher runs, whose k-points may differ, another magnetic order lies only 0.8 meV per V above the one that is given, and has a gap in r²SCAN+U that is about 0.4 eV narrower.", "A non-collinear magnetic order, of which none was calculated, is likely to be lower.", "In its magnetic order, a distortion strains the crystal by up to 0.4% and shifts atoms by up to 0.03 Å, which is averaged out in the structure that is given."]}, "run_times": {"this_property": ["r²SCAN+U relaxation in a fixed cell, 7 runs (16 atoms, 192 k-points, spin-polarised): from 18 s (1 step) to 30 s (4 steps) on 16 vCPUs (AMD EPYC), summing to 3.0 min.", "r²SCAN+U finite-difference Γ-point phonons with their ground state, 3 runs (16 atoms, 90 k-points, spin-polarised): 2.1 to 5.7 min each on 16 vCPUs (AMD EPYC), summing to 11 min.", "Together these used 3.6 vCPU-hours."]}}